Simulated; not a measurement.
{"formula": "Na4Ga3Si3O12Cl", "space_group": "P-43n", "property": "elastic stiffness", "method": {"name": "r²SCAN, from the stresses under strains of about 1% with the atoms relaxed, at 0 K", "program": "dft", "known_error": "In our tests of r²SCAN on semiconductors and insulators without moments, the bulk modulus was typically 6% from the measured one (167 crystals), and the shear modulus 4%, mostly too high (57)."}, "notes": ["The constants are the independent ones, in Voigt's notation.", "The first three moduli are a polycrystal's, as Hill's means of Reuss's and Voigt's bounds, and they give the sound speeds and the Debye temperature. The hydrostatic bulk modulus is a single crystal's, in the limit of zero pressure. The minimum conductivity is Cahill's estimate of what vibrations alone would carry in the same solid fully disordered, at high temperature, and isn't the crystal's.", "An elastically stable crystal can still have unstable vibrations.", "The remaining notes are on the crystal's structure and ground state.", "The gap in r²SCAN is typically 20 to 30% too narrow, by our tests."], "structure": {"cell": {"a": 8.942}, "sites": [["Na", "8e", 0.1731, 0.1731, 0.1731], ["Ga", "6c", 0.25, 0.5, 0], ["Si", "6d", 0.25, 0, 0.5], ["O", "24i", 0.0738, 0.3663, 0.6507], ["Cl", "2a", 0, 0, 0]], "relaxed_in": "r²SCAN", "starting_structure": "a calculated one from the Materials Project"}, "values": {"bulk_modulus_GPa": 60.1, "shear_modulus_GPa": 25.1, "young_modulus_GPa": 66.0, "poisson_ratio": 0.32, "elastically_stable": true, "elastic_constants_GPa": {"C11": 85.5, "C12": 47.4, "C44": 30.1}, "density_g_per_cm3": 2.85, "hydrostatic_bulk_modulus_GPa": 60.1, "bulk_modulus_bounds_GPa": [60.1, 60.1], "shear_modulus_bounds_GPa": [24.4, 25.7], "universal_anisotropy_index": 0.25, "bulk_over_shear_modulus": 2.4, "young_moduli_along_x_y_z_GPa": [51.7, 51.7, 51.7], "linear_compressibilities_along_x_y_z_per_TPa": [5.55, 5.55, 5.55], "longitudinal_sound_speed_km_per_s": 5.73, "transverse_sound_speed_km_per_s": 2.97, "mean_sound_speed_km_per_s": 3.32, "debye_temperature_K": 396, "minimum_lattice_thermal_conductivity_W_per_m_K": 1.0}, "ground_state": {"method": "r²SCAN", "program": "dft", "energy_above_hull_meV_per_atom": 0, "magnetic_order": "none"}, "run_times": {"this_property": ["r²SCAN relaxation in a fixed cell for the elastic constants, 3 runs (46 atoms, 32 k-points): from 16 s (2 steps) to 58 s (5 steps) on 16 vCPUs (AMD EPYC), summing to 2.1 min."]}}